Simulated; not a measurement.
{"formula": "LaAu2Ge2", "space_group": "P4/nmm", "property": "Mössbauer parameters", "of": {"nucleus": "197Au"}, "method": {"name": "r²SCAN", "program": "dft", "known_error": "Those of linear gold(I) were 11 to 38% too small, and those of square-planar gold(III) up to 1.9 mm/s off, most of all where the measured one is near zero."}, "notes": ["Spin–orbit coupling is left out, which can move the gradients at and beside Au. In our tests it moved some heavy elements' by next to nothing, and Bi's in Bi₂Se₃ by over half.", "The line was fitted to shifts from −1.47 to +2.45 mm/s, so one outside that range may be further off."], "structure": {"origin_choice": 2, "cell": {"a": 4.513, "c": 10.352}, "sites": [["La", "2c", 0.25, 0.25, 0.2497], ["Au", "2a", 0.75, 0.25, 0], ["Au", "2c", 0.25, 0.25, 0.6256], ["Ge", "2b", 0.75, 0.25, 0.5], ["Ge", "2c", 0.25, 0.25, 0.8679]], "relaxed_in": "r²SCAN", "starting_structure": "a calculated one from the Open Quantum Materials Database"}, "values": {"sites": {"Au1": {"isomer_shift_mm_per_s": null, "quadrupole_splitting_mm_per_s": -1.36, "Vzz_1e21_V_per_m2": -12.9, "asymmetry": 0, "Vzz_axis": "along c"}, "Au2": {"isomer_shift_mm_per_s": null, "quadrupole_splitting_mm_per_s": -0.44, "Vzz_1e21_V_per_m2": -4.12, "asymmetry": 0, "Vzz_axis": "along c (towards a neighbouring Ge)"}}}, "ground_state": {"method": "r²SCAN", "program": "dft", "energy_above_hull_meV_per_atom": 0, "magnetic_order": "none"}, "notes_on_the_results": {"notes": ["The parameters are for atoms at rest. Velocities are for the γ ray of 77.3 keV. The splitting has the sign of eQVzz, for the ground level's tabulated quadrupole moment Q of +547 mb (Stone, IAEA, INDC(NDS)-0833, 2021). A site's number counts its element's sites in the structure's order.", "At Au1 the isomer shift comes out as +2.28 mm/s.", "At Au2 the isomer shift comes out as +3.59 mm/s.", "By Löwdin's projections in the DFT code, Au1's d orbitals hold 9.59 electrons, and dxy + dx²−y² − (dxz + dyz)/2 − dz² is +0.03, with z along the axis of Vzz; Au2's d orbitals hold 9.51 electrons, and dxy + dx²−y² − (dxz + dyz)/2 − dz² is +0.01, with z along the axis of Vzz. These counts move charge from anions to cations, so they compare only between sites with like neighbours, and to about 0.03 electron. A positive imbalance makes Vzz more positive, but uneven p orbitals, which aren't counted, often outweigh it.", "The isomer shift is against a source in Pt, from the density at the nucleus by a straight line that is fitted to the measured shifts of 12 sites. It misses those by nearly a fifth of their range, so the shift isn't given as a value."]}, "run_times": {"this_property": ["r²SCAN single point with electric field gradients (10 atoms, 1,960 k-points): 94 s on 4 vCPUs (Intel Xeon).", "r²SCAN single point with electric field gradients on a coarser k-mesh as a check (10 atoms, 864 k-points): 40 s on 4 vCPUs (Intel Xeon).", "r²SCAN single point (10 atoms, 432 k-points): 31 s on 4 vCPUs (AMD EPYC).", "Together these used 11 vCPU-minutes."]}}